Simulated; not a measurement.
{"formula": "C6H10MnN8O", "space_group": "P-1", "property": "Bader charges", "method": {"name": "r²SCAN+rVV10, with Bader's analysis of the density", "program": "our DFT code", "known_error": "In our tests on over 100 crystals, our DFT code's and VASP's mean charges of an element differed by 0.01 e in the median, and by about 0.3 e at most, in perchlorates, where our DFT code's match a calculation with all the electrons."}, "notes": ["Sites are numbered by element in the order of the structure's list, and are given only where an element's atoms differ by 0.05 e or more.", "A Bader charge is not an oxidation state: in a salt it's usually smaller, and in an alloy it also counts how the atoms share the space.", "Our own script averages the atoms' charges, and gives any maximum of the density on a bond between two like atoms of a non-metal or metalloid to those atoms.", "The remaining notes are on the crystal's structure and ground state.", "r²SCAN makes azides too stable beside N₂. So an azide can seem stable though the real one would release energy by giving off N₂.", "Without a U, the gap in r²SCAN+rVV10 of a compound with moments on an open d shell can be several times too narrow.", "r²SCAN+rVV10 can choose the wrong magnetic order, or give one to a crystal that really has none."], "values": {"mean_charges_e": {"Mn": 1.56, "C": 0.37, "O": -1.28, "N": -0.53, "H": 0.17}, "charges_of_unlike_sites_e": {"Mn1": 1.59, "Mn2": 1.54, "C1": 0.56, "C2": 0.54, "C3": 0.57, "C4": 0.03, "C5": 0.56, "C6": -0.01, "N1": -1.31, "N2": -0.3, "N3": -0.24, "N4": -0.22, "N5": -1.33, "N6": -0.3, "N7": -0.19, "N8": -0.36, "H1": 0.13, "H2": 0.63, "H3": 0.12, "H4": 0.03, "H5": 0.05, "H6": 0.62, "H7": 0.02, "H8": 0.0, "H9": 0.09, "H10": 0.03}, "mean_basin_volumes_Å3": {"Mn": 9.9, "C": 9.1, "O": 18.7, "N": 14.2, "H": 5.2}}, "structure": {"cell": {"a": 7.188, "b": 8.349, "c": 9.165, "alpha": 72.99, "beta": 72.64, "gamma": 88.92}, "sites": [["Mn", "1a", 0, 0, 0], ["Mn", "1e", 0.5, 0.5, 0], ["C", "2i", 0.0532, 0.6594, 0.5782], ["C", "2i", 0.077, 0.4158, 0.2694], ["C", "2i", 0.1701, 0.1496, 0.4726], ["C", "2i", 0.2546, 0.6037, 0.5244], ["C", "2i", 0.2929, 0.2179, 0.3176], ["C", "2i", 0.4087, 0.751, 0.4649], ["O", "2i", 0.1874, 0.9141, 0.1493], ["N", "2i", -0.0008, 0.2112, 0.5243], ["N", "2i", 0.1688, 0.8765, 0.8293], ["N", "2i", 0.1988, 0.2251, 0.8707], ["N", "2i", 0.223, 0.7409, 0.8638], ["N", "2i", 0.2498, 0.3553, 0.2185], ["N", "2i", 0.2785, 0.6056, 0.893], ["N", "2i", 0.3459, 0.2547, 0.8899], ["N", "2i", 0.4954, 0.2895, 0.9069], ["H", "2i", 0.0404, 0.5256, 0.1876], ["H", "2i", 0.1245, 0.8688, 0.2668], ["H", "2i", 0.2091, 0.0449, 0.5581], ["H", "2i", 0.2662, 0.5497, 0.4267], ["H", "2i", 0.2785, 0.5054, 0.6242], ["H", "2i", 0.2987, 0.8467, 0.1228], ["H", "2i", 0.3912, 0.8458, 0.36], ["H", "2i", 0.397, 0.8105, 0.5582], ["H", "2i", 0.4281, 0.1638, 0.2729], ["H", "2i", 0.4447, 0.291, 0.5688]], "relaxed_in": "r²SCAN+rVV10", "starting_structure": "a measured one from the Crystallography Open Database"}, "ground_state": {"method": "r²SCAN+rVV10", "program": "our DFT code", "energy_above_hull_meV_per_atom": 269, "magnetic_order": "ferrimagnetic"}, "notes_on_the_results": {"notes": ["The remaining notes are on the crystal's structure and ground state.", "Its volume ends 6% smaller than in the measured structure from which it began. The calculation leaves out thermal and zero-point expansion.", "Its opposed Mn moments are equal, as in an antiferromagnet, and it counts as ferrimagnetic only because no symmetry relates their sites."]}, "run_times": {"this_property": ["Our DFT code, r²SCAN+rVV10 single point with Bader charges (52 atoms, 96 k-points, spin-polarised): 1.9 min on 16 vCPUs (AMD EPYC)."]}}